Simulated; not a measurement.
{"formula": "SrCaAg2", "space_group": "P4/mmm", "property": "orbital make-up of the electronic states", "method": {"name": "r²SCAN, with Löwdin's projections of the states", "program": "our DFT code", "known_error": "In our tests on 61 crystals, our DFT code and VASP agreed within 0.05 eV on a centre and 1 point on a share nine times in ten, but another choice of orbitals often changes a share by 10 to 60% of itself, and typically moves a centre by 0.1 eV, or by 0.3 for an early metal's d and 0.7 for a metal's p."}, "notes": ["Our DFT code projects the states on free atoms' orbitals, made orthogonal by Löwdin's method, and our own script averages over energy, so counts and shares are approximate.", "A shell's centre is the mean energy of the middle 80% of its filled states, over all its element's atoms, and its marks are the means around their 10% and 90% points. Its count includes its share of the bonds, so a formally empty shell has one too.", "Energies are from the Fermi level, and states are counted down to −12 eV. A shell may have gaps between its marks, so its centre is a mean and needn't be a level. Weight in a distant band can pull a mark far out, and the centre too.", "Densities of states are of both spins, and are converged to about 5%, except beside narrow peaks and in dips. Those at the Fermi level are averaged over about 0.1 eV, so beside a steep edge they take in its tail.", "The rest of the states lies in shells that aren't named, such as most elements' outer s, or in no orbital, as between the atoms. Most metals' empty p shells aren't projected on, so their neighbours' counts and shares take in part of that weight.", "The empty d shells of Sr and Ca are projected on for the shares, and not for the counts.", "The d shells of Sr and Ca are wide enough to take in part of the neighbours' states, so their weight at the Fermi level can be too high."], "values": {"filled_shells": {"Ag 4d": {"electrons_per_atom": 9.9, "centre_eV": -4.99, "lower_mark_eV": -5.2, "upper_mark_eV": -4.7}}, "states_at_the_fermi_level_per_eV_per_atom": 0.78, "mean_states_per_eV_per_atom_in_ranges_from_the_fermi_level": {"−1.5 to 0 eV": 0.34, "−0.3 to 0 eV": 0.7, "0 to 0.3 eV": 0.81, "0 to 1.5 eV": 0.63}, "shares_at_the_fermi_level_percent": {"Sr 4d": 34, "Ca 3d": 26, "Ag 4d": 2, "the rest": 38}, "states_at_the_fermi_level_per_eV_per_atom_of_its_element": {"Sr 4d": 1.05, "Ca 3d": 0.82, "Ag 4d": 0.032}}, "structure": {"cell": {"a": 5.373, "c": 3.785}, "sites": [["Sr", "1a", 0, 0, 0], ["Ca", "1c", 0.5, 0.5, 0], ["Ag", "2e", 0, 0.5, 0.5]], "relaxed_in": "r²SCAN", "starting_structure": "a calculated one from the Alexandria database"}, "ground_state": {"method": "r²SCAN", "program": "our DFT code", "energy_above_hull_meV_per_atom": 62, "magnetic_order": "none"}, "notes_on_the_results": {"notes": ["Within 1.5 eV of the Fermi level the density of states, per eV and atom and averaged over about 0.1 eV, is highest (0.81) at +0.10 eV. Within 1.5 eV of the Fermi level it is lowest (0.16) at −1.35 eV.", "The remaining notes are on the crystal's structure and ground state.", "Another structure of this formula, one from Alexandria in space group Amm2, lies 49 meV per atom below the crystal."]}, "run_times": {"this_property": ["Our DFT code, r²SCAN single point with density of states, 2 runs (4 atoms, 441 k-points, 2,448-point k-mesh for the density of states): 28 s each on 4 vCPUs (Intel Xeon).", "Of these, the runs added for the analysis of the shells (methods run: r²SCAN) used 1.9 vCPU-minutes.", "Of these, the runs added for the analysis of the Fermi level (methods run: r²SCAN) used 1.9 vCPU-minutes.", "A calculation may also rest on runs that weren't added for it."]}}